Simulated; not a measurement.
{"formula": "C18H19NO2", "space_group": "P-1", "property": "relaxed structure and formation energy", "method": {"name": "r²SCAN+rVV10", "program": "dft", "known_error": "On molecular and organic crystals with hydrogen in our tests, none with a Hubbard U, it put 14 formation energies 0.1 eV per atom below their measured enthalpies, and made volumes 5% too small, on average. Its competing phases and elements may have used any of our builds. Put on one zero, their energies agreed within 0.13 meV per atom in nine of ten, but about one magnetic run in fifty ended in another state."}, "notes": ["The hull is built from a list of measured and predicted phases of these elements, in the same method. Most of those were relaxed by a learned potential and then loosely by DFT, which in a few left the potential's cell as it was.", "The formation energy leaves out zero-point energy, which matters with so much hydrogen.", "The cohesive energy is relative to free atoms, and not to free molecules.", "An organic compound can lie far above the hull and still keep, since its bonds change only over high barriers.", "The groups are judged by their atoms' distances, and leave out bonds to metals.", "A label such as C1 counts that element's sites, in the structure's order.", "The formation energy is relative to graphite, H₂ molecules, O₂ molecules and N₂ molecules.", "Our list of phases has no other structure of this formula, so none was compared.", "In a crystal of molecules, the gap in r²SCAN+rVV10 was typically 35 to 45% narrower than by G₀W₀ in our tests."], "structure": {"cell": {"a": 7.811, "b": 8.568, "c": 11.408, "alpha": 74.74, "beta": 77.29, "gamma": 89.54}, "sites": [["C", "2i", 0.0317, 0.2827, 0.1137], ["C", "2i", 0.0206, 0.7433, 0.4874], ["C", "2i", 0.04, 0.1176, 0.1235], ["C", "2i", 0.0998, 0.6235, 0.562], ["C", "2i", 0.1125, 0.9832, 0.8302], ["C", "2i", 0.1132, 0.8902, 0.4231], ["C", "2i", 0.1286, 0.6528, 0.8496], ["C", "2i", 0.1959, 0.71, 0.1412], ["C", "2i", 0.2696, 0.6509, 0.575], ["C", "2i", 0.2725, 0.919, 0.7934], ["C", "2i", 0.2814, 0.7536, 0.8019], ["C", "2i", 0.2839, 0.9166, 0.4335], ["C", "2i", 0.3534, 0.516, 0.6496], ["C", "2i", 0.3623, 0.798, 0.5099], ["C", "2i", 0.375, 0.6377, 0.1399], ["C", "2i", 0.3752, 0.5395, 0.2725], ["C", "2i", 0.4569, 0.6895, 0.7666], ["C", "2i", 0.4784, 0.2298, 0.9101], ["H", "2i", 0.0314, 0.5075, 0.6117], ["H", "2i", 0.0527, 0.9844, 0.3644], ["H", "2i", 0.112, 0.2776, 0.5221], ["H", "2i", 0.1071, 0.1121, 0.8214], ["H", "2i", 0.0903, 0.6158, 0.1686], ["H", "2i", 0.1509, 0.3603, 0.0791], ["H", "2i", 0.1353, 0.5238, 0.8589], ["H", "2i", 0.1657, 0.0678, 0.0959], ["H", "2i", 0.17, 0.7827, 0.2084], ["H", "2i", 0.1906, 0.788, 0.0497], ["H", "2i", 0.2612, 0.4536, 0.3084], ["H", "2i", 0.3546, 0.0304, 0.3806], ["H", "2i", 0.3505, 0.2778, 0.9009], ["H", "2i", 0.3912, 0.9968, 0.7565], ["H", "2i", 0.3702, 0.6202, 0.3326], ["H", "2i", 0.393, 0.5549, 0.0798], ["H", "2i", 0.4711, 0.171, 1.0085], ["H", "2i", 0.4969, 0.8172, 0.5158], ["H", "2i", 0.5029, 0.1384, 0.858], ["O", "2i", 0.3333, 0.3765, 0.6457], ["O", "2i", 0.4128, 0.2553, 0.212], ["N", "2i", 0.4689, 0.556, 0.7171]], "relaxed_in": "r²SCAN+rVV10", "before_relaxation": {"source": "a measured one from the Crystallography Open Database", "space_group": "P-1", "cell": {"a": 7.93, "b": 8.717, "c": 11.655, "alpha": 75.19, "beta": 78.74, "gamma": 89.93}, "sites": [["C", "2i", 0.0224, 0.2876, 0.1182], ["C", "2i", 0.026, 0.7469, 0.4868], ["C", "2i", 0.0324, 0.1259, 0.1269], ["C", "2i", 0.1021, 0.6289, 0.5598], ["C", "2i", 0.1146, 0.9734, 0.8286], ["C", "2i", 0.1169, 0.8876, 0.4245], ["C", "2i", 0.1335, 0.651, 0.8443], ["C", "2i", 0.2091, 0.7124, 0.1412], ["C", "2i", 0.2692, 0.6523, 0.5733], ["C", "2i", 0.2714, 0.9128, 0.7921], ["C", "2i", 0.2821, 0.7506, 0.7985], ["C", "2i", 0.2835, 0.9109, 0.4351], ["C", "2i", 0.3522, 0.5195, 0.6476], ["C", "2i", 0.361, 0.7948, 0.5094], ["C", "2i", 0.3804, 0.6345, 0.1426], ["C", "2i", 0.3816, 0.5391, 0.2712], ["C", "2i", 0.455, 0.6897, 0.7634], ["C", "2i", 0.4692, 0.2434, 0.9072], ["H", "2i", 0.0398, 0.531, 0.601], ["H", "2i", 0.0641, 0.9687, 0.3742], ["H", "2i", 0.0895, 0.2689, 0.5205], ["H", "2i", 0.1078, 0.0838, 0.8231], ["H", "2i", 0.1152, 0.6303, 0.1698], ["H", "2i", 0.123, 0.3561, 0.0864], ["H", "2i", 0.1394, 0.5406, 0.8497], ["H", "2i", 0.14, 0.0838, 0.1023], ["H", "2i", 0.1959, 0.784, 0.1946], ["H", "2i", 0.2058, 0.7731, 0.0585], ["H", "2i", 0.2769, 0.4672, 0.301], ["H", "2i", 0.3462, 0.0076, 0.391], ["H", "2i", 0.3612, 0.2963, 0.9], ["H", "2i", 0.3721, 0.9814, 0.7626], ["H", "2i", 0.3754, 0.6133, 0.3234], ["H", "2i", 0.3897, 0.5593, 0.09], ["H", "2i", 0.4679, 0.1922, 0.9927], ["H", "2i", 0.4762, 0.812, 0.5169], ["H", "2i", 0.4814, 0.1631, 0.8611], ["O", "2i", 0.3321, 0.383, 0.6416], ["O", "2i", 0.4159, 0.2554, 0.2152], ["N", "2i", 0.4663, 0.5569, 0.7153]]}}, "values": {"formation_energy_eV_per_atom": -0.142, "energy_above_hull_meV_per_atom": 152, "cohesive_energy_eV_per_atom": 4.98, "band_gap_eV": 3.38, "gap_is_direct": true, "least_direct_gap_eV": 3.38, "density_g_per_cm3": 1.3, "volume_Å3_per_atom": 8.97, "magnetic_order": "none", "covalent_groups_of_non_metals_per_formula_unit": {"C18H19NO2": 1}, "dimensions_of_bonding": 0, "is_polar": false, "nearest_neighbours_Å": {"C–H": 1.08, "C–O": 1.22, "C–C": 1.39, "C–N": 1.4}, "neighbours": {"C1, C2, C3, C4, C5, C6, C7, C10, C12 and C14": "1 H at 1.08 to 1.09 Å and 2 C at 1.39 to 1.40 Å (C–C–C 120°)", "C8 and C18": "3 H at 1.09 Å and 1 C at 1.52 Å", "C9 and C11": "3 C at 1.40 to 1.49 Å", "C13 and C17": "1 O at 1.22 Å, 1 N at 1.40 Å and 1 C at 1.48 to 1.49 Å", "C15": "1 H at 1.10 Å and 3 C (2 at 1.52 and 1 at 1.53 Å)", "C16": "2 H at 1.09 Å (109° apart), 1 N at 1.47 Å and 1 C at 1.53 Å (N–C–C 114°)", "H1, H2, H3, H4, H5, H6, H7, H8, H9, H10, H11, H12, H13, H14, H15, H16, H17, H18 and H19": "1 C at 1.08 to 1.10 Å", "O1 and O2": "1 C at 1.22 Å", "N": "3 C (2 at 1.40 and 1 at 1.47 Å)"}, "lowest_mixture_of_other_formulas": [{"formula": "CH4", "space_group": "I-43m", "share_of_atoms": 0.375, "formation_energy_eV_per_atom": -0.258, "structure_is_from": "the Materials Project"}, {"formula": "C", "share_of_atoms": 0.375}, {"formula": "NH3·H2O", "space_group": "Pbca", "share_of_atoms": 0.175, "formation_energy_eV_per_atom": -0.675}, {"formula": "H2O", "space_group": "R-3", "share_of_atoms": 0.075, "formation_energy_eV_per_atom": -1.067, "structure_is_from": "the Materials Project"}], "energy_above_that_mixture_meV_per_atom": 152}, "measured": ["Measured at 150 K: a = 7.930 Å, b = 8.717 Å, c = 11.655 Å, α = 75.19°, β = 78.74° and γ = 89.93° (Crystal Structure Report Archive 796, 1996; COD 1519174). The relaxed volume is 6.0% smaller. In the measured cell, the relaxed fractional coordinates put every atom but H within 0.14 Å of its measured place, and every H within 0.28 Å. A measured place of H is often rough, above all where it was found with X-rays, which hardly see H and put it too near the atom that it is bonded to."], "notes_on_the_results": {"notes": ["DFT reaches this structure both by itself and after a learned potential has taken the relaxation's first steps. No distortion of lower symmetry was looked for, except any that an order of spins or orbitals brings, so the crystal may be unstable against one.", "Its volume ends 6% smaller than in the measured structure from which it began. The calculation leaves out thermal and zero-point expansion.", "The strongest bonds, judged by their lengths, form separate C₁₈H₁₉O₂N groups, and the shortest contact between those is H–H at 2.18 Å. Between atoms other than H it is C–C at 3.17 Å.", "No moments survive from a start with parallel spins.", "The band gap is direct, at the zone-boundary point k = (0.5, 0, 0). Here k is in the reciprocal axes of the conventional cell."]}, "run_times": {"relaxation_and_ground_state": ["The learned potential PET-MAD, first guess at the structure, which DFT may not use (80 atoms): 87 s on 4 vCPUs (AMD EPYC).", "r²SCAN+rVV10 single point, 2 runs (80 atoms, 18 k-points, spin-polarised): 40 to 45 s each on 16 vCPUs (Intel Xeon).", "r²SCAN+rVV10 relaxation, 4 runs (80 atoms): from 26 s (12 k-points, 6 steps) to 2.1 min (18 k-points, 14 steps) on 16 vCPUs (Intel Xeon), summing to 4.6 min.", "r²SCAN+rVV10 single point with band energies, 3 runs (80 atoms, 18 k-points): from 13 s (bands at 30 k-points) to 68 s (bands at 92 k-points) on 16 vCPUs, summing to 1.7 min.", "Together these used 2.1 vCPU-hours."]}}